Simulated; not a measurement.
{"formula": "La2RhIr3Sb4", "space_group": "P-4m2", "property": "orbital make-up of the electronic states", "method": {"name": "r²SCAN, with Löwdin's projections of the states", "program": "our DFT code", "known_error": "In our tests on 61 crystals, our DFT code and VASP agreed within 0.05 eV on a centre and 1 point on a share nine times in ten, but another choice of orbitals often changes a share by 10 to 60% of itself, and typically moves a centre by 0.1 eV, or by 0.3 for an early metal's d and 0.7 for a metal's p."}, "notes": ["Our DFT code projects the states on free atoms' orbitals, made orthogonal by Löwdin's method, and our own script averages over energy, so counts and shares are approximate.", "A shell's centre is the mean energy of the middle 80% of its filled states, over all its element's atoms, and its marks are the means around their 10% and 90% points. Its count includes its share of the bonds, so a formally empty shell has one too.", "Energies are from the Fermi level, and states are counted down to −12 eV, or −17 for La 5d, Sb 5s and Sb 5p. A shell may have gaps between its marks, so its centre is a mean and needn't be a level. Weight in a distant band can pull a mark far out, and the centre too.", "Densities of states are of both spins, and are converged to about 5%, except beside narrow peaks and in dips. Those at the Fermi level are averaged over about 0.1 eV, so beside a steep edge they take in its tail.", "The rest of the states lies in shells that aren't named, such as most elements' outer s, or in no orbital, as between the atoms. Most metals' empty p shells aren't projected on, so their neighbours' counts and shares take in part of that weight.", "The d shell of La is wide enough to take in part of the neighbours' states, so its weight in the filled states and at the Fermi level can be too high.", "The f shell of La is empty in the free atom, so its count is mixed in from other states, and its weight in the filled states and at the Fermi level depends much on the projection.", "These states are calculated without spin–orbit coupling, which would split Ir 5d and Sb 5p.", "The remaining notes are on the crystal's structure and ground state.", "The magnetic orders were compared without spin–orbit coupling, which is strong on Rh, and can change which is lowest."], "caution": "The crystal's structure or ground state is in some doubt; see the notes after the results.", "structure": {"cell": {"a": 4.585, "c": 10.428}, "sites": [["La", "2g", 0, 0.5, 0.2478], ["Rh", "1a", 0, 0, 0], ["Ir", "1b", 0.5, 0.5, 0], ["Ir", "2g", 0, 0.5, 0.6202], ["Sb", "1c", 0.5, 0.5, 0.5], ["Sb", "1d", 0, 0, 0.5], ["Sb", "2g", 0, 0.5, 0.8695]], "relaxed_in": "r²SCAN", "starting_structure": "a calculated one from the Alexandria database"}, "values": {"filled_shells": {"La 5d": {"electrons_per_atom": 2.2, "centre_eV": -2.6, "lower_mark_eV": null, "upper_mark_eV": -0.4}, "La 4f": {"electrons_per_atom": 0.2, "centre_eV": -1.84, "lower_mark_eV": -5.1, "upper_mark_eV": -0.2}, "Rh 4d": {"electrons_per_atom": 8.5, "centre_eV": -2.61, "lower_mark_eV": -4.6, "upper_mark_eV": -1.2}, "Ir 5d": {"electrons_per_atom": 8.2, "centre_eV": -3.02, "lower_mark_eV": -5.2, "upper_mark_eV": -1.3}, "Sb 5s": {"electrons_per_atom": 1.5, "centre_eV": -10.44, "lower_mark_eV": -11.9, "upper_mark_eV": -5.6}, "Sb 5p": {"electrons_per_atom": 3.3, "centre_eV": -4.22, "lower_mark_eV": -6.4, "upper_mark_eV": -1.0}}, "states_at_the_fermi_level_per_eV_per_atom": 0.56, "mean_states_per_eV_per_atom_in_ranges_from_the_fermi_level": {"−1.5 to 0 eV": 0.58, "−0.3 to 0 eV": 0.51, "0 to 0.3 eV": 0.53, "0 to 1.5 eV": 0.41}, "shares_at_the_fermi_level_percent": {"La 5d": 27, "Ir 5d": 25, "Sb 5p": 21, "Rh 4d": 11, "La 4f": 4, "Sb 5s": 4, "the rest": 8}, "states_at_the_fermi_level_per_eV_per_atom_of_its_element": {"La 5d": 0.75, "La 4f": 0.12, "Rh 4d": 0.6, "Ir 5d": 0.47, "Sb 5s": 0.051, "Sb 5p": 0.3}}, "ground_state": {"method": "r²SCAN", "program": "our DFT code", "energy_above_hull_meV_per_atom": 6, "magnetic_order": "antiferromagnetic", "kind_of_order_is_decided_in_this_method": false}, "notes_on_the_results": {"notes": ["Part of La 5d lies far down, among the s bands, which pull its lower mark down to −8.0 eV, so that isn't given as a value.", "Within 1.5 eV of the Fermi level the density of states, per eV and atom and averaged over about 0.1 eV, is highest (0.81) at the lower end of that range. Within 1.5 eV of the Fermi level it is lowest (0.30) at +0.95 eV.", "The remaining notes are on the crystal's structure and ground state.", "The magnetic order is undecided, since the lowest states are too close to rank with confidence. DFT often gives a metal weak moments that the real one lacks, so this one's may not be real."]}, "run_times": {"this_property": ["Our DFT code, r²SCAN single point with density of states (20 atoms, 192 k-points, 784-point k-mesh for the density of states, spin-polarised): 4.7 min on 16 vCPUs (AMD EPYC)."]}}